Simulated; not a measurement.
{"formula": "TaB2", "space_group": "P6/mmm", "property": "relaxed structure and ground state", "method": {"name": "PBE+D3", "program": "dft", "in_general": "The crystal is relaxed with density functional theory in a plane-wave PAW code, using PBE+D3, with spin. That is PBE, a GGA functional, with the D3(BJ) correction for dispersion forces. DFT starts from a learned potential's guess (PET-MAD or PET-OMat) where that lies near the starting structure, and from the starting structure too where the guess goes far. A few collinear magnetic orders are tried wherever a moment survives, and the relaxation keeps the starting symmetry unless such an order lowers it. All this is at 0 K, for perfectly ordered crystals, without zero-point energy, spin–orbit coupling or a Hubbard U."}, "values": {"volume_Å3_per_atom": 8.99, "density_g_per_cm3": 12.47, "formation_energy_eV_per_atom": -0.724, "band_gap_eV": 0.0, "magnetic_order": "none"}, "structure": {"cell": {"a": 3.076, "c": 3.291}, "sites": [["Ta", "1a", 0, 0, 0], ["B", "2d", "1/3", "2/3", 0.5]], "relaxed_in": "PBE+D3", "starting_structure": "a measured one from the Crystallography Open Database", "before_relaxation": {"space_group": "P6/mmm", "cell": {"a": 3.098, "c": 3.24}, "sites": [["Ta", "1a", 0, 0, 0], ["B", "2d", "1/3", "2/3", 0.5]]}}, "measured": ["Measured at an unlisted temperature: a = 3.098 Å and c = 3.240 Å (Rieger et al., Monatshefte für Chemie - Chemical Monthly, 1965; COD 1510838). The relaxed volume is 0.1% larger."], "notes_on_the_results": {"notes": ["Relaxed TaB₂: space group P6/mmm, 3 atoms in the primitive cell, 8.99 Å³ per atom, 12.47 g/cm³", "Neighbours: Ta has 12 B at 2.42 Å and 8 Ta (6 at 3.08 and 2 at 3.29 Å). B has 3 B at 1.78 Å and 6 Ta at 2.42 Å.", "Formation energy: −0.724 eV per atom, from bcc Ta (space group Im-3m) and α-rhombohedral B (space group R-3m).", "Magnetism: no moments. No lower state came from starting with parallel spins.", "Band gap (PBE+D3): none, so it is a metal. The density of states at the Fermi level, averaged over about 0.1 eV, is 0.32 per eV per atom."]}, "run_times": {"this_calculation": ["PBE+D3 single point, 4 runs (3 atoms): from 1 s (448 k-points, spin-polarised) to 2 s (1,584 k-points, spin-polarised, light settings) on 4 vCPUs (AMD EPYC), summing to 5 s.", "PBE+D3 relaxation, 2 runs (3 atoms, 5 steps): 3 s (1,584 k-points) and 9 s (9,680 k-points) on 4 vCPUs (AMD EPYC).", "PBE+D3 single point with band energies (3 atoms, 2,028 k-points, bands at 540 k-points): 2 s on 4 vCPUs (AMD EPYC).", "s-dftd3, D3 dispersion energies at several volumes (3 atoms): 1 s on 4 vCPUs (AMD EPYC).", "Together these used 80 vCPU-seconds."]}}